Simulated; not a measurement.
{"material": "amorphous Zr₉₀La₁₀ oxynitride with 39% N", "nominal_atomic_percent": {"La": 3.8, "N": 24.18, "O": 37.82, "Zr": 34.2}, "how_its_cells_were_made": "The learned potential PET-MAD-S 1.6 cooled 6 melts of about 100 atoms (starting temperature 4000 to 4500 K) at 88 to 890 K/ps, with its pressure corrected to DFT's, to 45% of their starting temperature, and then to 300 K in a few ps. VASP, in r²SCAN+rVV10 without spin, then relaxed each glass's atoms and volume at 0 K. Springs kept the hot anions from pairing. So fast a quench leaves more disorder than a real glass has, and the composition may really crystallise or unmix.", "cell": "Number 2 of 6. One cell's values scatter about the glass's.", "atoms_in_the_cell": {"La": 4, "N": 24, "O": 38, "Zr": 34}, "structure": {"method": "A learned potential's quench, last relaxed in r²SCAN+rVV10 by our DFT code.", "cubic_cell_side_angstrom": 11.099, "positions_angstrom": {"La": [[6.81, 9.12, 5.43], [8.72, 9.91, 8.49], [6.03, 9.51, 1.09], [8.38, 6.08, 4.5]], "N": [[4.29, 5.41, 6.94], [3.13, 10.88, 2.92], [2.08, 3.77, 6.38], [1.7, 9.38, 9.33], [1.06, 11.04, 4.94], [3.82, 5.24, 1.36], [0.63, 4.99, 1.64], [10.58, 1.85, 6.34], [10.43, 0.54, 9.08], [8.75, 4.33, 3.15], [7.58, 1.82, 4.34], [1.96, 6.16, 9.78], [10.95, 9.14, 7.14], [2.95, 10.79, 7.24], [8.29, 10.65, 1.56], [0.16, 9.33, 2.44], [0.77, 0.34, 0.62], [0.03, 7.05, 4.22], [9.34, 5.07, 10.69], [9.32, 9.83, 4.66], [7.26, 5.86, 9.1], [3.07, 5.46, 4.1], [1.71, 6.67, 6.99], [6.43, 3.56, 0.96]], "O": [[7.29, 8.19, 10.66], [11.06, 7.27, 10.95], [4.43, 8.38, 10.27], [5.4, 0.93, 7.86], [0.53, 3.96, 4.11], [4.89, 2.72, 3.66], [9.85, 9.49, 10.68], [7.28, 8.32, 7.57], [9.74, 7.22, 8.77], [5.02, 7.6, 4.75], [6.13, 3.13, 9.49], [7.48, 5.0, 6.63], [4.56, 8.34, 7.6], [3.22, 2.64, 0.73], [5.28, 10.83, 5.06], [7.8, 0.2, 6.52], [1.99, 7.93, 1.13], [3.52, 3.36, 9.11], [9.38, 7.26, 1.8], [3.67, 0.67, 9.74], [2.44, 8.69, 5.15], [10.6, 1.58, 3.43], [0.12, 4.61, 8.46], [9.98, 5.58, 6.22], [5.35, 3.03, 6.57], [2.1, 2.27, 3.0], [5.29, 0.68, 0.84], [4.77, 7.72, 1.69], [9.33, 2.47, 0.89], [0.56, 3.03, 10.5], [6.0, 10.14, 9.55], [7.88, 1.15, 10.19], [1.59, 1.7, 8.41], [6.2, 5.12, 3.79], [7.33, 8.22, 3.31], [3.23, 1.7, 5.54], [8.79, 3.32, 8.62], [4.76, 5.73, 9.8]], "Zr": [[0.32, 5.06, 10.58], [9.26, 0.82, 4.99], [9.04, 9.21, 2.68], [3.61, 7.29, 6.17], [6.91, 3.37, 2.99], [10.32, 3.45, 2.45], [6.26, 1.32, 5.81], [4.7, 4.01, 10.98], [3.91, 3.95, 5.36], [1.11, 2.21, 5.13], [5.88, 0.98, 9.89], [5.99, 4.59, 7.93], [2.53, 4.96, 8.15], [6.11, 7.58, 9.11], [0.7, 9.36, 0.14], [0.87, 10.77, 7.8], [3.41, 6.91, 0.09], [3.8, 9.86, 8.86], [8.0, 3.45, 10.64], [4.05, 1.43, 2.3], [2.35, 4.26, 2.46], [0.2, 9.03, 5.07], [1.06, 0.11, 2.76], [9.49, 0.5, 0.23], [0.66, 7.62, 8.51], [3.53, 1.75, 7.64], [0.31, 7.13, 2.19], [0.71, 5.54, 5.48], [4.77, 6.38, 3.12], [9.04, 5.33, 8.05], [1.89, 1.61, 10.53], [3.15, 10.58, 5.07], [10.62, 2.45, 8.3], [9.0, 7.08, 10.8]]}}, "density": {"method": "The volume that VASP's r²SCAN+rVV10 gave after the learned potential's quench.", "known_error": "It was 4% from the measured density (root mean square) in 45 oxide glasses and dense films.", "g_per_cm3": 5.59}, "thermal_conductivity": {"method": "Calculated by the harmonic theory of Allen and Feldman, in r²SCAN+rVV10 without spin, by our plane-wave PAW DFT code. That relaxed the cell's atoms again at its volume, to 0.003 eV/Å, and found its force constants by perturbation theory, at 500 eV and Γ. They were interpolated to 4×4×4 wavevectors, with the long-ranged forces of the Born charges. A mode's diffusivity sums its couplings to the others by the heat flux, and we gave that sum's delta function a Gaussian's standard deviation of 1.1 meV, which is four spacings of the lower half of the modes. The modes have Bose–Einstein statistics, and the structure is frozen at every temperature. Anharmonicity, the long free paths of sound waves, any electrons' heat and a film's interfaces are left out.", "known_error": "It usually reads low, and it failed its check on films. For about 55 bulk oxide glasses at room temperature, it gave a median 0.8 of the measured value, and 0.65 to 1.1 for eight in ten. About a quarter of those were measured as diffusivities, which we multiplied by our own heat capacities. For 19 oxide and nitride films the median was 0.8 too, but that range was 0.5 to 1.6, and it predicted the changes between one laboratory's films no better than assuming none. In–Zn and In–Ga–Zn oxides read 0.45 to 0.75, and no oxide of Hf or Zr could be checked. Other temperatures are nearly unchecked, and the cold values can be much lower still, as Si₃N₄'s was at 100 K.", "cautions": ["Some of these results are doubtful; see the notes after them."], "at_300_k_w_per_m_k": 0.923, "along_x_y_and_z_at_300_k_w_per_m_k": [0.988, 0.911, 0.869], "by_temperature_w_per_m_k": {"100 K": 0.471, "150 K": 0.649, "200 K": 0.774, "250 K": 0.861, "300 K": 0.923, "400 K": 0.998, "500 K": 1.04, "600 K": 1.06}, "notes_on_the_results": {"cautions": ["In this cell, the Bragg reflections are near or over our limit for a glass, so there may be some crystalline order."]}}, "dielectric_response": {"method": "Perturbation theory in r²SCAN+rVV10 by our DFT code, on a shifted 2×2×2 mesh, with the ions' part from the harmonic modes at Γ. One soft mode can dominate that part in a cell.", "known_error": "These weren't themselves checked against measurements. In 356 oxide cells both constants were a median 2% above those of a method in VASP, whose static constant erred by about 25% against measured oxides. That one was 1.6 to 1.8 times too high for five of nine films with much La or Zr, and only 0.4 to 0.6 of the four highest measured constants, those of Nb₂O₅, SrTa₂O₆, LaLuO₃ and a bismuth borate.", "electronic_dielectric_constant": 5.92, "static_dielectric_constant": 32.3, "mean_born_charges_e": {"La": 4.44, "N": -3.45, "O": -2.77, "Zr": 5.01}}, "notes_on_the_results": {"remarks": ["1 of the 6 melts showed Bragg peaks at first, and ended amorphous only when cooled again, faster."]}, "run_times": ["r²SCAN+rVV10 relaxation, perturbation theory with a field and Allen–Feldman sums in our DFT code (100 atoms): 587 s on 16 vCPUs (AMD EPYC)."]}